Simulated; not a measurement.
{"formula": "Zr4TiZn7", "space_group": "P-1", "property": "Bader charges", "method": {"name": "r²SCAN, with Bader's analysis of the density", "program": "our DFT code", "known_error": "In our tests on over 100 crystals, our DFT code's and VASP's mean charges of an element differed by 0.01 e in the median, and by about 0.3 e at most, in perchlorates, where our DFT code's match a calculation with all the electrons."}, "notes": ["Sites are numbered by element in the order of the structure's list, and are given only where an element's atoms differ by 0.05 e or more.", "A Bader charge is not an oxidation state: in a salt it's usually smaller, and in an alloy it also counts how the atoms share the space.", "Our own script averages the atoms' charges, and gives any maximum of the density on a bond between two like atoms of a non-metal or metalloid to those atoms.", "Electrons between the atoms, as in an electride, count as an atom's unless the density has a maximum there.", "The remaining notes are on the crystal's structure and ground state.", "r²SCAN can give a metal moments that are too large, or that the real one lacks, and can choose the wrong order."], "values": {"mean_charges_e": {"Zr": 1.15, "Ti": 0.85, "Zn": -0.78}, "charges_of_unlike_sites_e": {"Zn1": -0.68, "Zn2": -0.8, "Zn3": -0.77, "Zn4": -0.82}, "mean_basin_volumes_Å3": {"Zr": 17.2, "Ti": 13.9, "Zn": 18.1}}, "structure": {"cell": {"a": 5.482, "b": 5.577, "c": 7.831, "alpha": 79, "beta": 75.4, "gamma": 65.1}, "sites": [["Zr", "2i", 0.1509, 0.2616, 0.6269], ["Zr", "2i", 0.4847, 0.3528, 0.2043], ["Ti", "1a", 0, 0, 0], ["Zn", "1c", 0, 0.5, 0], ["Zn", "2i", 0.0433, 0.1797, 0.2886], ["Zn", "2i", 0.3294, 0.7363, 0.4557], ["Zn", "2i", 0.4915, 0.1534, 0.8705]], "relaxed_in": "r²SCAN", "starting_structure": "a calculated one from the Alexandria database"}, "ground_state": {"method": "r²SCAN", "program": "our DFT code", "energy_above_hull_meV_per_atom": 106, "magnetic_order": "antiferromagnetic"}, "run_times": {"this_property": ["Our DFT code, r²SCAN single point with Bader charges (24 atoms, 243 k-points, spin-polarised): 12 min on 16 vCPUs (Intel Xeon)."]}}